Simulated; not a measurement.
{"formula": "CaIrO3", "space_group": "Pnma", "property": "pair of antisites", "of": {"defect": "Ca and Ir on each other's sites", "charge": 0}, "method": {"name": "r²SCAN supercell, relaxed in a fixed cell", "program": "dft", "known_error": "It wasn't checked against measurement; in seven tests a larger cell changed it by up to 0.34 eV, and may change it by more where the two atoms aren't neighbours or leave their sites."}, "notes": ["Two nearby atoms of unlike elements, from among Ca and Ir, were exchanged in a ferromagnetic supercell of 80 atoms that repeats every 10.6 Å, and all atoms were relaxed in the fixed cell.", "The values leave out spin–orbit coupling.", "The remaining notes are on the crystal's structure and ground state.", "A real form can lie above another if it is made at high pressure or temperature. DFT can also misrank two forms, as r²SCAN puts rutile above anatase, and hcp Co above bcc.", "Without a U, r²SCAN can turn an insulating oxide or halide with moments into a metal.", "r²SCAN can give a metal moments that are too large, or that the real one lacks, and can choose the wrong order."], "caution": "The crystal's structure or ground state is in some doubt; see the notes after the results.", "structure": {"cell": {"a": 5.632, "b": 7.657, "c": 5.296}, "sites": [["Ca", "4c", 0.0653, 0.25, 0.4798], ["Ir", "4a", 0, 0, 0], ["O", "4c", 0.4593, 0.25, 0.6082], ["O", "8d", 0.1965, 0.5532, 0.69]], "relaxed_in": "r²SCAN", "starting_structure": "a calculated one from the Materials Project"}, "values": {"energy_to_exchange_two_nearby_atoms_eV": 2.43}, "ground_state": {"method": "r²SCAN", "program": "dft", "energy_above_hull_meV_per_atom": 39, "magnetic_order": "ferromagnetic"}, "notes_on_the_results": {"notes": ["The cheapest pair is Ca–Ir (3.11 Å), whose exchange takes 2.43 eV.", "The mean distance to the atoms that were nearest to each site goes from 2.29 to 2.10 Å with Ir on Ca's site (4 O, which end at 2.03 to 2.28 Å) and from 2.02 to 2.21 Å with Ca on Ir's site (6 O). The distances that shorten by 0.4 Å or more, to under 3.6 Å, are 1 Ir–O from 2.68 to 2.03 Å, 1 Ir–O from 2.54 to 2.06 Å, 1 Ir–O from 3.83 to 3.39 Å, 1 Ir–O from 3.95 to 3.45 Å, 1 O–O from 3.19 to 2.77 Å, 1 O–O from 4.17 to 3.41 Å and 1 more, which may include new bonds.", "The exchanged atoms' moments: Ir +0.2 μB, against +0.4 on its own site. Each is counted in a sphere whose size follows the atom's shortest bond, so part of a change can come from that. It changes the crystal's net moment by −0.42 μB.", "A learned potential (PET-OMat) gave DFT its first guesses, and found no other low minimum by pushing the atoms around this pair, leaving aside any in which it goes back. Also relaxed: Ca–Ir (3.37 Å), 0.29 eV higher; Ca–Ir (3.20 Å) from its first guess, 0.36 eV higher; Ca–Ir (3.20 Å) from a pushed guess, 0.65 eV higher. That comparison is only on the relaxation's coarser k-points.", "The remaining notes are on the crystal's structure and ground state.", "The crystal lies 39 meV per atom above another structure of this formula, a measured one (COD 9010357) in space group Cmcm.", "The moments vanish in a run with spin–orbit coupling, so the magnetic order that is given may exist only without it."]}, "run_times": {"this_property": ["The learned potential PET-OMat, relaxations of a supercell with an antisite pair (80 atoms, 3 defect positions): 83 s on 16 vCPUs (AMD EPYC).", "r²SCAN relaxation in a fixed cell, 6 runs (80 atoms, 16 k-points, spin-polarised): from 2.4 min (5 steps) to 3.5 min (7 steps) on 16 vCPUs (AMD EPYC), summing to 17 min.", "r²SCAN single point, 11 runs (spin-polarised): from 25 s (20 atoms, 768 k-points) to 2.5 min (80 atoms, 16 k-points) on 16 vCPUs (AMD EPYC), summing to 20 min.", "r²SCAN single point (20 atoms, 64 k-points, spin-polarised): 23 s on 4 vCPUs (Intel Xeon 6975P-C).", "r²SCAN single point (80 atoms, 192 k-points, spin-polarised): 10 min on 32 vCPUs (AMD EPYC).", "Together these used 16 vCPU-hours.", "Its runs, timed or not, include those on the perfect crystal."]}}